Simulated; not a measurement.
{"formula": "NbTeI3", "space_group": "P2/c", "property": "effective masses", "method": {"name": "r²SCAN+rVV10 without spin–orbit coupling or phonons, as the bare bands' conductivity masses, averaged over each edge's carriers at 300 K", "program": "The DFT code and BoltzTraP2 26.3.1"}, "notes": ["A carrier's mass is the harmonic mean over directions.", "The distance to the next band is the least at one k-point, among the states within 0.1 eV of the edge.", "Spin–orbit coupling on its heavy atoms can change the masses markedly.", "Coordinates of k are in the reciprocal axes of the conventional cell."], "caution": "Some of these results are doubtful; see the notes after them.", "values": {"electron_mass_mₑ": 1.6, "electron_masses_by_direction_mₑ": {"at 3° from the normal to the ab plane": 0.77, "along b": 2.7, "at 3° from a": 3.9}, "electron_density_of_states_mass_mₑ": 2.1, "effective_density_of_conduction_states_at_300_K_per_cm3": 7.7e+19, "conduction_bottom_at": "zone-boundary point k = (0.5, 0.5, 0)", "distance_to_the_next_conduction_band_eV": 0.03, "hole_mass_mₑ": 1.4, "hole_masses_by_direction_mₑ": {"at 22° from a": 0.77, "along [101]": 1.5, "along b": 4.7}, "hole_density_of_states_mass_mₑ": 1.6, "effective_density_of_valence_states_at_300_K_per_cm3": 5e+19, "valence_top_at": "Γ", "distance_to_the_next_valence_band_eV": 0.07}, "structure": {"cell": {"a": 7.162, "b": 7.465, "c": 13.511, "beta": 98.52}, "sites": [["Nb", "4g", 0.0654, 0.1443, 0.1531], ["Te", "4g", 0.1762, 0.4156, 0.3023], ["I", "4g", 0.1509, 0.1883, 0.5449], ["I", "4g", 0.2596, 0.0621, 0.8074], ["I", "4g", 0.3642, 0.2955, 0.0705]], "relaxed_in": "r²SCAN+rVV10", "starting_structure": "a calculated one from the Materials Project"}, "ground_state": {"method": "r²SCAN+rVV10", "program": "dft", "energy_above_hull_meV_per_atom": 0, "magnetic_order": "none"}, "notes_on_the_results": {"notes": ["The gap of these bands, 0.66 eV, is well under HSE06's with spin–orbit coupling, 1.19, so their edges may be other states than the real ones, or have other shapes.", "The remaining notes are on the crystal's structure and ground state.", "At its size, the gap in r²SCAN+rVV10 is typically 20 to 40% too narrow, by our tests, and can be under half the real one."], "on_the_method": {"known_error": "These bands' gap is far from HSE06's, which our tests don't cover, and a light band's mass can then be off by a factor of two or more."}}, "run_times": {"this_property": ["r²SCAN+rVV10 single point with band energies, 5 runs (20 atoms, 36 k-points): from 19 s (bands at 28 k-points) to 84 s (bands at 320 k-points) on 16 vCPUs (AMD EPYC), summing to 4.9 min.", "BoltzTraP2, band interpolation and Boltzmann transport (20 atoms, 7 bands, 452 irreducible k-points): 4 s on 4 vCPUs (AMD EPYC).", "Together these used 78 vCPU-minutes."]}}